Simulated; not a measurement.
{"formula": "Y3CoSn3", "space_group": "C2/m", "property": "magnetic ground state among collinear orders", "method": {"name": "r²SCAN", "program": "dft", "known_error": "On metals of V to Ni other than oxides and halides in our tests, it told rightly whether a magnet has a net moment or is an antiferromagnet in 82 of 96, made strong magnets' net moments 14% too large on average, and gave moments to 13 of 22 that have no magnetic order. Its competing phases and elements may have used any of our builds. Put on one zero, their energies agreed within 0.13 meV per atom in nine of ten, but about one magnetic run in fifty ended in another state."}, "notes": ["The moments are spins alone, and a site's is that within a sphere whose radius is about 0.4 of its atom's shortest bond.", "A label such as Y1 counts that element's sites, in the structure's order.", "The values with spin–orbit coupling rest on a further run, with no atom moved and the spins started along c. All the others leave it out.", "r²SCAN puts the magnetic metals Cr, Fe and Co too low in energy beside many of their compounds, so one that has been made can seem unstable, most of all where that element is among its competing phases.", "Plain r²SCAN's moments in the antiferromagnetic metals that we tested were about right where the measured ones are large, but 1 to 2 μB too high where those are about 2 μB or less. Plain r²SCAN also gives moments, small or large, to many metals that have no magnetic order."], "caution": "Some of these results are doubtful; see the notes after them.", "values": {"magnetic_order": "antiferromagnetic", "kind_of_order_is_decided_in_this_method": true, "net_moment_μB_per_formula_unit": 0.0, "site_moments_μB": {"Y1": [0.06, -0.06], "Y3": [0.1, -0.1], "Co": [1.58, -1.58]}, "with_spin_orbit": {"sizes_of_spin_moments_μB": {"Co": 1.59}}, "without_it_on_the_same_k_points": {"sizes_of_spin_moments_μB": {"Co": 1.59}}, "list_of_orders": [{"order": "the ground state's order (spins opposed in all of the Co–Co pairs at 4.01 Å, none at 5.84 Å and none at 10.98 Å)", "energy_meV_per_magnetic_atom": -9.6}, {"order": "parallel spins", "energy_meV_per_magnetic_atom": 0}, {"order": "spins opposed in all of the Co–Co pairs at 4.01 Å, none at 5.84 Å and all at 10.98 Å", "energy_meV_per_magnetic_atom": 0.3}, {"order": "spins opposed in half of the Co–Co pairs at 4.01 Å, none at 5.84 Å and none at 10.98 Å", "energy_meV_per_magnetic_atom": 2.4}]}, "structure": {"cell": {"a": 11.196, "b": 4.376, "c": 14.941, "beta": 108.82}, "sites": [["Y", "4i", 0.0248, 0, 0.3818], ["Y", "4i", 0.0992, 0, 0.9207], ["Y", "4i", 0.2396, 0, 0.2373], ["Co", "4i", 0.2658, 0, 0.6157], ["Sn", "4i", 0.3497, 0, 0.4597], ["Sn", "4i", 0.3726, 0, 0.923], ["Sn", "4i", 0.4761, 0, 0.7648]], "relaxed_in": "r²SCAN", "starting_structure": "a calculated one from the Alexandria database"}, "ground_state": {"method": "r²SCAN", "program": "dft", "energy_above_hull_meV_per_atom": 56}, "notes_on_the_results": {"notes": ["By their coarse meshes of k-points, the list's energies can be several meV off.", "Spins are opposed in all of the Co–Co pairs at 4.01 Å and in none at 4.38 Å. The spins form alternating (1 0 −2) layers, 3.5 Å apart.", "This is the lowest state found from 13 collinear starts. The list's distances and energies, per Co, are from rougher runs with fewer k-points, on the structure relaxed from parallel spins. With the two compared states relaxed and with the full k-points, this state lies 9.6 meV per Co below parallel spins. The list leaves out further states, from +4.3 up."]}}